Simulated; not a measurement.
{"formula": "MnIn2SbSe6", "space_group": "C2/c", "property": "Bader charges", "method": {"name": "r²SCAN+rVV10, with Bader's analysis of the density", "program": "our DFT code", "known_error": "In our tests on over 100 crystals, our DFT code's and VASP's mean charges of an element differed by 0.01 e in the median, and by about 0.3 e at most, in perchlorates, where our DFT code's match a calculation with all the electrons."}, "notes": ["Sites are numbered by element in the order of the structure's list, and are given only where an element's atoms differ by 0.05 e or more.", "A Bader charge is not an oxidation state: in a salt it's usually smaller, and in an alloy it also counts how the atoms share the space.", "Our own script averages the atoms' charges, and gives any maximum of the density on a bond between two like atoms of a non-metal or metalloid to those atoms.", "Electrons between the atoms, as in an electride, count as an atom's unless the density has a maximum there.", "The values leave out spin–orbit coupling.", "The remaining notes are on the crystal's structure and ground state.", "Without a U, r²SCAN+rVV10 can turn an insulating sulfide or selenide with moments into a metal, as r²SCAN did GaV₄S₈ in our tests, though most such metals had no gap in HSE06 either.", "r²SCAN+rVV10 can give a metal moments that are too large, or that the real one lacks, and can choose the wrong order."], "values": {"mean_charges_e": {"Mn": 1.21, "In": 1.13, "Sb": 1.09, "Se": -0.76}, "charges_of_unlike_sites_e": {"Se1": -0.77, "Se2": -0.69, "Se3": -0.81}, "mean_basin_volumes_Å3": {"Mn": 11.7, "In": 21.2, "Sb": 22.1, "Se": 31.7}}, "structure": {"cell": {"a": 12.813, "b": 12.193, "c": 6.955, "beta": 101.28}, "sites": [["Mn", "4e", 0, 0.2431, 0.25], ["In", "8f", 0.1727, 0.09, 0.7939], ["Sb", "4e", 0, 0.5962, 0.25], ["Se", "8f", 0.116, 0.4032, 0.1403], ["Se", "8f", 0.1249, 0.2635, 0.5817], ["Se", "8f", 0.1306, 0.1011, 0.1408]], "relaxed_in": "r²SCAN+rVV10", "starting_structure": "a calculated one from the Alexandria database"}, "ground_state": {"method": "r²SCAN+rVV10", "program": "our DFT code", "energy_above_hull_meV_per_atom": 89, "magnetic_order": "ferromagnetic"}, "run_times": {"this_property": ["Our DFT code, r²SCAN+rVV10 single point with Bader charges (20 atoms, 192 k-points, spin-polarised): 1.8 min on 16 vCPUs (AMD EPYC)."]}}